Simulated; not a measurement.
{"formula": "Pb0.5Mn0.5S", "space_group": "Fm-3m", "property": "random alloy", "of": {"alloy": "Pb1-xMnxS", "x": 0.5}, "method": {"name": "r²SCAN+rVV10 on a special quasirandom cell of 64 atoms, at 0 K and without the entropy of mixing; the gap is HSE06's without spin–orbit coupling, from that cell's highest filled level to its lowest empty one", "program": "The DFT code, and icet 4.0 for the arrangement", "known_error": "In our tests on 44 magnetic insulators of 3d metals, HSE06 missed the measured gap, mostly an edge of absorption, by 0.7 eV on average, and was usually too wide."}, "notes": ["The gap is that of one small arrangement, whose outermost levels may lie on a few atoms, so it can differ in a larger cell.", "The cell's spins were started in the antiferromagnetic order that was found for MnS. No other start was tried, so a lower state may exist, and a real alloy's spins may be disordered. The mixing energy is taken from each end member's own lowest state, which for PbS has no moments.", "Without a U, r²SCAN's gap in a compound with moments on an open d shell can be several times too narrow, or missing.", "r²SCAN+rVV10 can choose the wrong magnetic order for an end member, or give one to a crystal that really has none.", "Spin–orbit coupling is left out, which may narrow the gap.", "The distances are means over each shared site's 6 nearest atoms in the structure that is given, and leave out any bond that the cell has formed since.", "Our list of phases has no other structure of this formula, so none was compared."], "caution": "Some of these results are doubtful; see the notes after them.", "values": {"band_gap_eV": 1.7, "mixing_energy_meV_per_atom": 83.0, "interaction_parameter_eV_per_shared_site": 0.664, "formation_energy_eV_per_atom": -0.798, "net_spin_moment_μB_per_atom": null, "mean_sizes_of_spin_moments_in_atomic_spheres_μB": {"Mn": 4.27}, "density_g_per_cm3": 6.08, "volume_Å3_per_atom": 22.28, "volume_above_vegards_law_percent": 4.7, "mean_lengths_of_the_given_structures_bonds_Å": {"Pb–S": 2.95, "Mn–S": 2.73}}, "structure": {"cell": {"a": 5.63}, "sites": [[{"Pb": 0.5, "Mn": 0.5}, "4a", 0, 0, 0], ["S", "4b", 0.5, 0.5, 0.5]], "relaxed_in": "r²SCAN+rVV10", "starting_structure": "one between the relaxed PbS and MnS, both begun in the structure of PbS, which is a measured one from the Crystallography Open Database"}, "ground_state": {"method": "r²SCAN+rVV10", "program": "dft", "energy_above_hull_meV_per_atom": 90}, "notes_on_the_results": {"notes": ["The cell didn't keep the structure that is given, since its atoms lie 0.36 Å (rms) from their sites, so its values are those of a distorted form.", "Among measured and predicted phases the hull is of MnS (F-43m) and PbS (Fm-3m), and lies 7 meV per atom below the end members in this structure, from which the mixing energy is taken.", "The cell's net moment of 0.16 μB per atom doesn't count as a value, since it depends on how this one arrangement shares the atoms between the two directions of spin.", "The structure is the supercell's average, in PbS's symmetry, and the atoms lie up to 0.75 Å from its sites. A learned potential took the relaxation's first steps, and DFT finished it.", "The formation energy is relative to antiferromagnetic δ-Mn (lower in r²SCAN+rVV10 than its usual form), fcc Pb and orthorhombic S₈.", "The MnS on the hull lies 13 meV per atom below its usual form, which is in space group Fm-3m (COD 9008675)."]}, "run_times": {"this_property": ["r²SCAN+rVV10 single point, 13 runs: from 3 s (2 atoms, 6×6×6 k-mesh) to 12 s (4 atoms, 864 k-points, spin-polarised, light settings) on 4 vCPUs, summing to 95 s.", "r²SCAN+rVV10 single point, 2 runs (spin-polarised): 7 s (8 atoms, 432 k-points, light settings) and 3.2 min (64 atoms, 36 k-points) on 16 vCPUs (AMD EPYC).", "r²SCAN+rVV10 relaxation, 6 runs: from 5 s (2 atoms, 7×7×7 k-mesh, 5 steps) to 10 s (4 atoms, 108 k-points, spin-polarised, 6 steps) on 4 vCPUs, summing to 42 s.", "r²SCAN+rVV10 relaxation, 2 runs (spin-polarised): 7 s (2 atoms, 18×18×18 k-mesh, 3 steps) and 4.3 min (64 atoms, 3×3×3 k-mesh, 5 steps) on 16 vCPUs (AMD EPYC).", "r²SCAN+rVV10 single point with band energies, 4 runs: from 3 s (2 atoms, 432 k-points, bands at 12 k-points) to 10 s (4 atoms, 500 k-points, bands at 99 k-points, spin-polarised) on 4 vCPUs, summing to 29 s.", "r²SCAN+rVV10 single point with band energies, 3 runs (64 atoms, 36 k-points, spin-polarised): from 4.4 min (bands at 15 k-points) to 8.6 min (bands at 80 k-points) on 16 vCPUs (AMD EPYC), summing to 18 min.", "r²SCAN+rVV10+SOC single point with band energies, 2 runs (2 atoms, 6×6×6 k-mesh): 3 s (bands at 7 k-points) and 6 s (with a search for the band edges over many further k-points) on 4 vCPUs.", "The learned potential PET-OMat, first guess at the structure, which DFT may not use (2 atoms): 9 s on 4 vCPUs (Intel Xeon).", "The learned potential PET-OMat, relaxations of the shaken end members, with the choice of their supercell (64 atoms): 21 s on 4 vCPUs (Intel Xeon).", "icet and the learned potential PET-OMat, search for a special quasirandom structure, and its relaxation to start DFT from (64 atoms): 59 s on 4 vCPUs (Intel Xeon).", "r²SCAN+rVV10 relaxation, unconverged (64 atoms, 3×3×3 k-mesh, spin-polarised, 6 steps): 8.3 min on 16 vCPUs (AMD EPYC).", "HSE06 single point with band energies (64 atoms, 4 k-points, bands at 1 k-point, spin-polarised): 4.7 min on 32 vCPUs (AMD EPYC).", "PBEsol+U single point (64 atoms, 4 k-points, spin-polarised): 30 s on 16 vCPUs (AMD EPYC).", "HSE06 single point (64 atoms, 4 k-points, spin-polarised): 30 min on 32 vCPUs (AMD EPYC).", "Together these used 28 vCPU-hours.", "Of these, the runs added for a random alloy's supercell (methods run: r²SCAN+rVV10, a learned potential, HSE06, PBEsol+U) used 28 vCPU-hours.", "A calculation may also rest on runs that weren't added for it.", "Its runs, timed or not, include those on its pure end members."]}}